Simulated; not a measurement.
{"formula": "Ba2CdCl6", "space_group": "P2_1/c", "property": "Bader charges", "method": {"name": "r²SCAN+rVV10, with Bader's analysis of the density", "program": "our DFT code", "known_error": "In our tests on over 100 crystals, our DFT code's and VASP's mean charges of an element differed by 0.01 e in the median, and by about 0.3 e at most, in perchlorates, where our DFT code's match a calculation with all the electrons."}, "notes": ["A Bader charge is not an oxidation state: in a salt it's usually smaller, and in an alloy it also counts how the atoms share the space.", "Our own script averages the atoms' charges, and gives any maximum of the density on a bond between two like atoms of a non-metal or metalloid to those atoms.", "The remaining notes are on the crystal's structure and ground state.", "The gap of a halide in r²SCAN+rVV10 is typically 25 to 35% too narrow, by our tests."], "values": {"mean_charges_e": {"Ba": 1.63, "Cd": 1.18, "Cl": -0.74}, "mean_basin_volumes_Å3": {"Ba": 25.9, "Cd": 15.5, "Cl": 31.1}}, "structure": {"cell": {"a": 6.513, "b": 8.124, "c": 11.405, "beta": 122.7}, "sites": [["Ba", "4e", 0.2893, 0.1084, 0.7399], ["Cd", "2a", 0, 0, 0], ["Cl", "4e", 0.1663, 0.0251, 0.2613], ["Cl", "4e", 0.2057, 0.7014, 0.0525], ["Cl", "4e", 0.3869, 0.1639, 0.0493]], "relaxed_in": "r²SCAN+rVV10", "starting_structure": "a calculated one from the Alexandria database"}, "ground_state": {"method": "r²SCAN+rVV10", "program": "our DFT code", "energy_above_hull_meV_per_atom": 12, "magnetic_order": "none"}, "run_times": {"this_property": ["Our DFT code, r²SCAN+rVV10 single point with Bader charges (18 atoms, 72 k-points): 20 s on 16 vCPUs (Intel Xeon)."]}}